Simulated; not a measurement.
{"formula": "InPaV2O8", "space_group": "I-4", "property": "effective masses", "method": {"name": "r²SCAN without spin–orbit coupling or phonons, as the bare bands' conductivity masses, averaged over each edge's carriers at 300 K", "program": "The DFT code and BoltzTraP2 26.3.1"}, "notes": ["A carrier's mass is the harmonic mean over directions.", "The distance to the next band is the least at one k-point, among the states within 0.1 eV of the edge.", "A density-of-states mass is that of one band with both spins which would hold as many carriers.", "The moments are held in their order, which a real crystal may have lost at 300 K. Another order, even of nearly the same energy, can halve or double a heavy mass.", "In reality an actinide's 5f bands are much changed by spin–orbit coupling and by correlation, which are left out, so the figures for any edge that is made of them are only a rough guide.", "Coordinates of k are in the reciprocal axes of the conventional cell.", "The remaining notes are on the crystal's structure and ground state.", "Few compounds of Pa have been made, so a missing competing phase is likelier than usual.", "r²SCAN can choose the wrong magnetic order, or give one to a crystal that really has none."], "caution": "Some of these results are doubtful; see the notes after them.", "values": {"electron_mass_mₑ": 20, "electron_masses_by_direction_mₑ": {"in the ab plane": 17, "along c": 36}, "electron_density_of_states_mass_mₑ": 15, "effective_density_of_conduction_states_at_300_K_per_cm3": 1.5e+21, "conduction_bottom_at": "near k = (0.25, 0.37, 1)", "distance_to_the_next_conduction_band_of_its_spin_eV": 0.18, "distance_to_the_conduction_bottom_of_the_other_spin_eV": 0.46, "hole_mass_mₑ": 2.1, "hole_masses_by_direction_mₑ": {"in the ab plane": 4.1, "along c": 1.1}, "hole_density_of_states_mass_mₑ": 1.5, "effective_density_of_valence_states_at_300_K_per_cm3": 4.5e+19, "valence_top_at": "Γ", "distance_to_the_next_valence_band_of_its_spin_eV": 0.57, "distance_to_the_valence_top_of_the_other_spin_eV": 2.56}, "structure": {"cell": {"a": 5.03, "c": 10.928}, "sites": [["In", "2a", 0, 0, 0], ["Pa", "2c", 0, 0.5, 0.25], ["V", "2b", 0, 0, 0.5], ["V", "2d", 0, 0.5, 0.75], ["O", "8g", 0.1713, 0.2387, 0.83], ["O", "8g", 0.1746, 0.7408, 0.4185]], "relaxed_in": "r²SCAN", "starting_structure": "a calculated one from the Alexandria database"}, "ground_state": {"method": "r²SCAN", "program": "dft", "energy_above_hull_meV_per_atom": 66, "magnetic_order": "ferromagnetic"}, "notes_on_the_results": {"notes": ["The conduction band comes within 0.02 eV of its bottom at Γ too.", "HSE06 puts a band edge in another valley, so the masses may differ from these.", "The gap of these bands, 0.27 eV, is well under HSE06's, 2.18, but HSE06 can overstate the gaps of such compounds, so either may be the nearer.", "The real crystal may be a metal, without these band edges.", "The remaining notes are on the crystal's structure and ground state.", "Without a U, the gap in r²SCAN of a compound with moments on an open d shell can be several times too narrow."], "on_the_method": {"known_error": "We have no test on magnets or on bands as narrow as its electrons', whose masses depend strongly on the functional, and whose real carriers often hop as small polarons."}}, "run_times": {"this_property": ["r²SCAN single point with band energies, 6 runs (12 atoms, 432 k-points, spin-polarised): from 7 s (bands at 1 k-point) to 30 s (bands at 264 k-points) on 16 vCPUs, summing to 2.1 min.", "BoltzTraP2, band interpolation and Boltzmann transport (12 atoms, 5 bands, 381 irreducible k-points): 9 s on 4 vCPUs (AMD EPYC).", "Together these used 34 vCPU-minutes."]}}